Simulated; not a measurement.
{"formula": "MgSn2Se4", "space_group": "C2/m", "property": "phonon spectrum", "method": {"name": "harmonic phonons by finite displacements in r²SCAN+rVV10", "program": "The DFT code for the forces and phonopy 4.13 for the interpolation, with our own scripts for the force constants and sums", "known_error": "In our tests of r²SCAN on insulators without moments, the highest optical frequency at Γ, without any longitudinal shift, was typically 1.3% from the measured one (91 crystals) and the entropy at 298 K 1.2% (62), with nine in ten within about 6 and 4%, but one soft polar mode was 30% too low."}, "notes": ["The force constants are from frozen waves at 6 distinct wavevectors, on a superlattice that is at least 8 Å across.", "The LO–TO splitting is from Born charges and ε∞ found by perturbation theory with r²SCAN.", "The optical frequencies at Γ are without the shift of the longitudinal modes.", "The sums over the modes are given whether or not the crystal survives to each temperature, and leave out anharmonicity and thermal expansion.", "An instability between the calculated wavevectors could be missed, as could a weak one to a uniform strain.", "The Debye temperature is that of a Debye spectrum with the same mean frequency, and can lie far from the usual one, which rests on the sound waves.", "The dispersion's lines are in the reciprocal axes of the conventional cell, and run from Γ up to the wave that doubles the primitive cell. A point with * is interpolated, which is least sure for the lowest branches, and can make a real mode imaginary. At ζ = 0 the longitudinal modes have their shift for that direction. On a superlattice under 10 Å across, a low mode with * can be off by half or more, as one was in our test of HfVGe. Here the interpolation may well make the lowest modes too soft.", "Wavevectors q are in the reciprocal axes of the conventional cell.", "The values leave out spin–orbit coupling."], "caution": "Some of these results are doubtful; see the notes after them.", "structure": {"cell": {"a": 13.996, "b": 4.118, "c": 6.479, "beta": 110.24}, "sites": [["Mg", "2a", 0, 0, 0], ["Sn", "4i", 0.2874, 0, 0.3071], ["Se", "4i", 0.0764, 0, 0.4546], ["Se", "4i", 0.3686, 0, 0.9937]], "relaxed_in": "r²SCAN+rVV10", "starting_structure": "a calculated one from the Alexandria database"}, "values": {"has_imaginary_modes": false, "highest_frequency_cm-1": 244, "optical_frequencies_at_gamma_cm-1": [33, 54, 79, 84, 101, 110, 111, 114, 116, 134, 139, 161, 188, 199, 201, 204, 215, 221], "highest_longitudinal_frequency_at_gamma_cm-1": 241, "frequencies_at_zone_boundary_cm-1": {"q = (1, 0, 1/2)": [22, 29, 40, 67, 72, 73, 80, 88, 92, 104, 117, 120, 123, 141, 144, 187, 206, 211, 219, 224, 240], "q = (1, 0, 0)": [23, 29, 36, 52, 57, 76, 84, 96, 100, 110, 119, 121, 128, 138, 151, 189, 201, 205, 205, 232, 244], "q = (0, 0, 1/2)": [31, 36, 48, 57, 69, 70, 91, 100, 100, 102, 115, 126, 129, 146, 155, 193, 197, 202, 208, 222, 232], "q = (1/2, 1/2, 1/2)": [38, 38, 57, 67, 76, 81, 83, 102, 105, 106, 120, 127, 134, 143, 144, 183, 190, 198, 218, 224, 231], "q = (1/2, 1/2, 0)": [38, 45, 53, 75, 79, 79, 92, 100, 104, 105, 124, 125, 133, 138, 155, 186, 191, 198, 212, 221, 221]}, "dispersion_cm-1": {"(ζ, 0, 0)": {"ζ = 0": [0, 0, 0, 33, 54, 84, 86, 101, 110, 114, 116, 118, 134, 149, 161, 192, 199, 201, 204, 215, 237], "ζ = 1/4*": [12, 13, 21, 34, 56, 79, 86, 98, 109, 111, 119, 121, 133, 149, 159, 191, 200, 201, 205, 218, 238], "ζ = 1/2*": [20, 26, 34, 35, 62, 74, 79, 95, 103, 112, 119, 124, 129, 147, 155, 190, 201, 202, 205, 224, 241], "ζ = 3/4*": [23, 32, 36, 41, 67, 71, 80, 96, 98, 112, 119, 124, 127, 141, 152, 189, 202, 204, 205, 230, 243], "ζ = 1": [23, 29, 36, 52, 57, 76, 84, 96, 100, 110, 119, 121, 128, 138, 151, 189, 201, 205, 205, 232, 244]}, "(0, ζ, 0)": {"ζ = 0": [0, 0, 0, 33, 79, 80, 84, 101, 110, 111, 114, 133, 134, 139, 161, 188, 201, 204, 215, 221, 233], "ζ = 1/4*": [16, 37, 56, 65, 77, 80, 85, 100, 101, 107, 116, 133, 134, 139, 155, 188, 196, 200, 214, 214, 232], "ζ = 1/2*": [39, 41, 54, 75, 78, 81, 86, 99, 107, 108, 116, 129, 137, 139, 153, 186, 192, 198, 212, 215, 226], "ζ = 3/4*": [33, 51, 59, 59, 65, 78, 91, 104, 105, 112, 121, 124, 129, 135, 150, 189, 197, 200, 211, 222, 228], "ζ = 1": [23, 29, 36, 52, 57, 76, 84, 96, 100, 110, 119, 121, 128, 138, 151, 189, 201, 205, 205, 232, 244]}, "(0, 0, ζ)": {"ζ = 0": [0, 0, 0, 33, 54, 84, 85, 101, 110, 114, 116, 119, 134, 148, 161, 194, 199, 201, 213, 215, 236], "ζ = 1/8*": [14, 17, 24, 34, 56, 79, 85, 100, 110, 111, 119, 121, 134, 149, 158, 194, 199, 200, 214, 216, 236], "ζ = 1/4*": [25, 32, 34, 46, 61, 71, 82, 98, 107, 112, 121, 122, 133, 151, 153, 193, 198, 199, 214, 219, 234], "ζ = 3/8*": [30, 35, 43, 58, 68, 69, 82, 97, 103, 111, 116, 124, 131, 147, 155, 193, 198, 201, 211, 221, 233], "ζ = 1/2": [31, 36, 48, 57, 69, 70, 91, 100, 100, 102, 115, 126, 129, 146, 155, 193, 197, 202, 208, 222, 232]}}, "density_of_states": {"bin_width_cm-1": 20, "percent_of_modes": [1, 7, 9, 11, 11, 14, 14, 6, 0, 10, 11, 8, 0]}, "mean_frequency_cm-1": 126, "mean_frequency_by_element_cm-1": {"Mg": 193, "Sn": 90, "Se": 127}, "debye_temperature_of_the_mean_frequency_K": 242, "widest_gap_cm-1": 22, "branch_groups": [{"branches": 15, "range_cm-1": [0, 161], "kinetic_energy_percent": {"Se": 62, "Sn": 35}}, {"branches": 6, "range_cm-1": [183, 244], "kinetic_energy_percent": {"Se": 46, "Mg": 42, "Sn": 12}}], "zero_point_energy_meV_per_atom": 23.4, "vibrational_free_energy_meV_per_atom": {"50 K": 22, "100 K": 16, "200 K": -10, "298 K": -48, "600 K": -208, "1000 K": -479}, "vibrational_entropy_J_per_K_mol_atoms": {"50 K": 7.0, "100 K": 17.4, "200 K": 32.1, "298 K": 41.5, "600 K": 58.6, "1000 K": 71.2}, "isochoric_heat_capacity_J_per_K_mol_atoms": {"50 K": 10.9, "100 K": 18.7, "200 K": 23.0, "298 K": 24.0, "600 K": 24.7, "1000 K": 24.9}, "isochoric_specific_heat_at_298_K_J_per_g_K": 0.291, "mean_on_site_force_constant_N_per_m": {"Mg": 57, "Sn": 76, "Se": 88}, "rms_displacement_along_one_axis_at_298_K_Å": null, "rms_displacement_along_one_axis_at_0_K_Å": null, "rms_displacement_by_axis_at_298_K_Å": null}, "ground_state": {"method": "r²SCAN+rVV10", "program": "dft", "energy_above_hull_meV_per_atom": 95, "magnetic_order": "none"}, "notes_on_the_results": {"notes": ["No mode is imaginary at the wavevectors that were calculated. Between them the interpolation dips to 12i cm⁻¹ in a few modes, which is probably its own error. Calculated directly at q = (1/8, 1/8, 0), where it gave 8i, the lowest mode is 22 cm⁻¹.", "The zone's boundary is listed only where a wave doubles the cell. The softest mode there has 54% of its kinetic energy on Sn and 46% on Se.", "The displacements are unsettled and may be far off, and the sums at 50 to 200 K are less sure than the rest, since they rest on the longest waves, which the interpolation makes too soft.", "The remaining notes are on the crystal's structure and ground state.", "In r²SCAN+rVV10, a gap as narrow as this crystal's is often half the real one, or less."]}, "run_times": {"this_property": ["r²SCAN+rVV10 single point, 77 runs: from 10 s (7 atoms, 384 k-points) to 3.4 min (56 atoms, 48 k-points) on 16 vCPUs, summing to 51 min.", "r²SCAN DFPT permittivity and Born charges with their ground state (7 atoms, 243 k-points, further k-points of its own for the field's response): 61 s on 16 vCPUs (AMD EPYC).", "phonopy, phonon spectrum and thermal properties from given force constants (7 atoms): 2 s on 4 vCPUs (AMD EPYC).", "phonopy, phonon density of states from given force constants (7 atoms): 2 s on 4 vCPUs (AMD EPYC).", "phonopy, phonon dispersion from given force constants (7 atoms): 1 s on 4 vCPUs (AMD EPYC).", "Together these used 14 vCPU-hours."]}}